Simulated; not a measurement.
{"formula": "MgAl2TiO6", "space_group": "R3", "property": "point defect", "of": {"defect": "Nb on Ti's site"}, "method": {"name": "r²SCAN supercell at one k-point, searched from several starting structures in PBEsol, relaxed in VASP, given its energies by single points in our DFT code, corrected for its size, and set against HSE06's band edges", "program": "VASP 6.6.1 for the supercells' structures, with our DFT code for their energies, our DFT code for the band edges and the permittivity, and pydefect 0.10.1 for the correction", "known_error": "Twenty donors' levels were 0.15 eV from measured ones on average, but the seven deeper than 0.1 eV were 0.4 off and the worst 1.4; formation energies were 0.5 eV off for Schottky and Frenkel pairs, nearly all in halides, and a like calculation of neutral oxygen vacancies was 0.8 eV off. All those tests but the oxygen vacancies' had VASP's energies for the supercells, and not our DFT code's. The cells weren't relaxed again in our DFT code, which would usually change the energies only slightly. A capture's relaxation and emission peak are more sensitive to that."}, "notes": ["Charges from +1 to −1 were calculated, in a supercell of 80 atoms whose images lie 9.8 Å apart. There, at one mean-value k-point, away from Γ, VASP relaxed ten defect structures with PBEsol, and then, with r²SCAN, the best at each charge that the defect held. A relaxation stops, often at its first step in the second functional, once it is predicted to gain under 4 meV more in the first or 8 meV in the second, and that gain is counted. One that runs out of steps may have up to 50 meV left. The size correction (after Kumagai and Oba) uses a static permittivity of 13.8 to 15.0 by axis.", "Only the nearest neighbours are listed, so longer bonds may be left out. In such a compound of Ti, HSE06's gap may be too wide as well as too narrow, and the levels' depths err with it. The edges' error also passes into the formation energies of charged states, and of those with a shallow or localised carrier.", "The remaining notes are on the crystal's structure and ground state.", "In a wide-gap oxide of Ti, V, Nb, Ta, Mo or W, the gap in r²SCAN is typically 0 to 15% below the measured edge of absorption, by our tests."], "caution": "Some of these results are doubtful; see the notes after them.", "values": {"host_band_gap_eV": 5.24, "stable_charges": [1, 0], "further_charges_may_be_stable": true, "transition_levels": [{"charges": "+1/0", "above_valence_band_eV": 4.44, "below_conduction_band_eV": 0.8}], "formation_energy_with_fermi_level_at_valence_band_top_eV": {"+1": -3.13, "0": 1.3}, "formation_energy_with_fermi_level_in_mid_gap_eV": -0.51, "growth_for_these_energies": {"favours_the_defect": "most", "chemical_potentials_from_elements_at_0_K_eV": {"Nb": -0.95, "Ti": -2.38}, "in_equilibrium_with": ["the phases into which the crystal would decompose, in its place", "solid Al₂O₃ from the Materials Project", "solid MgAl₂O₄ from the Materials Project", "solid MgTi₂O₅ from the Materials Project", "solid Ti₁₅NbO₃₂ from the Materials Project"]}, "unpaired_electrons": {"+1": 0, "0": 1}, "capture_of_a_carrier": {"charge_before": 0, "captures": "hole", "zero_phonon_line_eV": 4.44, "relaxation_energy_eV": null, "mean_phonon_energy_meV": null, "huang_rhys_factor": null, "classical_barrier_to_nonradiative_capture_eV": null, "emission_peak_if_radiative_eV": null, "emission_width_at_300_K_eV": null}}, "structure": {"cell": {"a": 4.918, "c": 13.263}, "sites": [["Mg", "3a", 0, 0, 0], ["Al", "3a", 0, 0, 0.2132], ["Al", "3a", 0, 0, 0.7088], ["Ti", "3a", 0, 0, 0.5036], ["O", "9b", 0.03, 0.3474, 0.7814], ["O", "9b", 0.0552, 0.7004, 0.2782]], "relaxed_in": "r²SCAN", "starting_structure": "a calculated one from the Alexandria database"}, "ground_state": {"method": "r²SCAN", "program": "our DFT code", "energy_above_hull_meV_per_atom": 46, "magnetic_order": "none"}, "notes_on_the_results": {"notes": ["Aligned by the mean electrostatic potential, HSE06's valence-band top lies 0.80 eV below r²SCAN's, and its conduction-band bottom 0.55 eV above r²SCAN's, whose gap is 3.89 eV with the supercell's settings. Unless it is said below, a deep level stays put while those edges move, so its depth changes by that edge's shift.", "The formation energies and levels are from single points in our DFT code with r²SCAN, at the same k-point, on the structures that VASP relaxed: the perfect cell's and the defect's at charges of +1 and 0. The elements' energies are our DFT code's too, as the chemical potentials are. The structures, the spins, the orbitals that decide which states count and the relaxation that follows a capture are VASP's. So are r²SCAN's own gap and band edges above, and the energy by which the perfect crystal traps a carrier, which therefore compares only roughly with the energies here.", "At a charge of +1, it has 6 O at 1.93 to 2.09 Å, where Ti had 6 O at 1.90 to 2.04 Å. At a charge of 0, with one unpaired electron and 68% of the atoms' spin on one Nb, it has 6 O at 1.98 to 2.14 Å, where Ti had 6 O at 1.90 to 2.04 Å.", "These energies put the crystal 46 meV per atom above its competing phases of other formulas, so it is taken as level with them, which narrows the chemical potentials' range or fixes them.", "At a charge of 0 the defect can capture a hole from the valence-band top, which frees 4.44 eV. The energy that the atoms then give to phonons is too sensitive to the small forces that were left on the initial structure, so it isn't given, and nor is what follows from it. Any error in HSE06's gap passes into these energies. Transitions within Nb's own d or f shells weren't calculated. The hole is taken from its band's edge, though by this method it first traps itself in this crystal, by 0.71 eV, which would lower the zero-phonon line by as much.", "Where Nb has a partly filled d or f shell, its levels are less sure, since r²SCAN misplaces such a shell. At a charge of −1 the extra electrons spread widely from each of the search's usual starting structures that settled in PBEsol, whose conduction band lies too low. So four distorted starting structures were relaxed again at a k-point where that band lies 0.06 eV higher. None gave a settled structure with those electrons localised in the gap. A DX centre isn't ruled out.", "O₂ is taken as no richer than at 1000 K and 1 bar, and all else is at 0 K. With the Fermi level less than 3.13 eV above the valence-band top its energy is below zero, so it would form until it had pushed the Fermi level back."]}, "run_times": {"this_property": ["Our DFT code, r²SCAN single point (10 atoms, 100 k-points): 6 s on 4 vCPUs (Intel Xeon).", "Our DFT code, HSE06 single point with band energies (10 atoms, 4×4×4 k-mesh, bands at 2 k-points): 18 s on 16 vCPUs (Intel Xeon).", "Our DFT code, r²SCAN single point with band energies (10 atoms, 6×6×6 k-mesh, bands at 4 k-points): 11 s on 4 vCPUs (Intel Xeon).", "Our DFT code, r²SCAN DFPT Γ-point phonons, permittivity and Born charges with their ground state (10 atoms, 100 k-points, further k-points of its own for the field's response): 15 s on 16 vCPUs (Intel Xeon).", "pydefect, finite-size charge corrections, 11 runs: 2 to 3 s each on 4 vCPUs (AMD EPYC), summing to 26 s.", "Our DFT code, r²SCAN single point, 3 runs (80 atoms, 1 k-point): from 37 s (charged cell) to 2.1 min (spin-polarised) on 4 vCPUs (Intel Xeon), summing to 3.4 min.", "Its runs, timed or not, include those on the perfect crystal, and any on an element, but not those behind its hull of competing phases."]}}